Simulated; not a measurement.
{"formula": "Fr2RuF6", "space_group": "P-3m1", "property": "refractive index and optical absorption", "method": {"name": "r²SCAN by independent particles, moved to HSE06's gap, without excitons, local fields, phonons or spin–orbit coupling", "program": "dft", "known_error": "We have no test on magnets, and in our tests on 54 other crystals with direct gaps over 1.2 eV, it missed the refractive index measured below the gap by 3% on average."}, "notes": ["Spin–orbit coupling, which is left out, may change the gap and this spectrum.", "The onsets share the error of HSE06's gap. In our one test on a magnet of a 4d or 5d metal HSE06's gap was about 2 eV wider than the measured one, and in 44 magnetic insulators of 3d metals it missed by 0.7 eV on average.", "The remaining notes are on the crystal's structure and ground state.", "Rough estimates, from structures that learned potentials relaxed, put some other structures of this formula higher, and DFT didn't calculate them.", "Nearly all the compounds of Fr from which the hull is built are copies of like elements' compounds, so a missing competing phase is likelier than usual.", "The magnetic orders were compared without spin–orbit coupling, which is strong on Ru, and can change which is lowest.", "r²SCAN can choose the wrong magnetic order, or give one to a crystal that really has none."], "caution": "Some of these results are doubtful; see the notes after them.", "structure": {"cell": {"a": 6.352, "c": 5.099}, "sites": [["Fr", "2d", "1/3", "2/3", 0.2948], ["Ru", "1a", 0, 0, 0], ["F", "6i", 0.1453, 0.8547, 0.7872]], "relaxed_in": "r²SCAN", "starting_structure": "a guess, made by putting other elements into another crystal's structure, with its cell estimated from like compounds, by learned potentials and a fit to DFT's volumes"}, "values": {"refractive_index_at_long_wavelengths": 1.62, "electronic_permittivity": 2.62, "refractive_index_at_589_nm": 1.64, "refractive_index_at_589_nm_by_polarisation": {"across c": 1.65, "along c": 1.62}, "birefringence_at_long_wavelengths": 0.024, "birefringence_at_589_nm": 0.033, "abbe_number": null, "onset_of_direct_absorption_at_1_per_μm_eV": 2.53, "onset_above_band_gap_eV": 0.05, "onset_of_direct_absorption_at_10_per_μm_eV": 6.25, "direct_absorption_at_589_nm_per_μm": 0, "efficiency_of_an_ideal_solar_cell_0.5_μm_thick_by_direct_absorption_percent": 2.4}, "ground_state": {"method": "r²SCAN", "program": "dft", "energy_above_hull_meV_per_atom": 0, "magnetic_order": "antiferromagnetic", "kind_of_order_is_decided_in_this_method": false}, "notes_on_the_results": {"notes": ["Every transition is moved up by 1.81 eV, which makes the least direct gap 2.48 eV, as in HSE06. That is also its band gap.", "The transition across r²SCAN's least direct gap is forbidden or nearly so: its Kane energy 2|p|²/m is under 0.01 eV. No transition at that point up to 3.0 eV higher has a mean Kane energy of 1 eV.", "Some polarisation reaches 1 per μm at 2.52 eV, and each has done so by 4.09 eV. But they don't all reach it at once until 6.05 eV. By axis, it is first reached at 2.52 eV across c and 4.09 eV along c.", "Up to 9 eV, the mean ε₂, smoothed by 0.1 eV, has peaks of 2.4 at 6.6 eV, 0.28 at 7.5 eV and 1.9 at 8.8 eV.", "The mean index rises by 0.0603 from 656 to 486 nm, for an Abbe number of 10.6, which doesn't count, since the crystal absorbs at or near those wavelengths.", "Sunlight (AM1.5G) offers 6.4 mA/cm² above the band gap of 2.48 eV, of which a film 500 nm thick on a mirror, with no reflection at its front, absorbs 1.2. With only the radiative loss of a perfect absorber with that gap, a film's efficiency would be 2.4%. That is as uncertain as the absorption near the edge.", "The shift exceeds the gap that it corrects, so the strength of the absorption near the edge is uncertain. Where that absorption is strong, the index is uncertain too, even at long wavelengths. In a magnet one shift for all transitions is crude, and those within an ion's own shell, which colour many such crystals, are missing. Its magnetic order, with its orbitals, has less symmetry than the given structure, and so adds to any difference between polarisations. Domains, or warmth, would average that part out.", "The order of its spins splits polarisations that the given structure makes alike, so the spread of the onsets is unsure, and the birefringence may owe something to that order.", "The remaining notes are on the crystal's structure and ground state.", "The magnetic order is undecided, since the lowest states are too close to rank with confidence.", "A distortion to a lower symmetry strains the crystal by up to 0.9% and shifts atoms by up to 0.05 Å, which is averaged out in the structure that is given.", "Without a U, the gap in r²SCAN of a compound with moments on an open d shell can be several times too narrow."]}, "run_times": {"this_property": ["HSE06 single point with band energies (18 atoms, 18 k-points, bands at 6 k-points, spin-polarised): 18 s on 32 vCPUs (AMD EPYC).", "r²SCAN single point with independent-particle optics, 2 runs (18 atoms, 120 k-points, spin-polarised): 18 s (1 k-point for the optics, 36 empty bands) and 10 min (79 empty bands, k·p interpolation between the k-points) on 16 vCPUs.", "Together these used 3.0 vCPU-hours."]}}